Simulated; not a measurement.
{"formula": "YBi3Cr4O12", "space_group": "Pm", "property": "band gap", "method": {"name": "HSE06, without phonons or spin–orbit coupling, but for the values that name the coupling", "program": "dft", "known_error": "In our tests on 44 magnetic insulators of 3d metals, HSE06 missed the measured gap, mostly an edge of absorption, by 0.7 eV on average, and was usually too wide."}, "notes": ["Excitations within a partly filled d shell can absorb light far below this gap.", "That is with the moments along c, and is only an estimate, since a magnet's band edges may be other states in the two methods.", "Coordinates of k are in the reciprocal axes of the conventional cell.", "The remaining notes are on the crystal's structure and ground state.", "r²SCAN+U can choose the wrong magnetic order, or give one to a crystal that really has none."], "structure": {"cell": {"a": 5.367, "b": 7.697, "c": 5.566, "beta": 90.03}, "sites": [["Y", "1a", -0.0003, 0, 0.0013], ["Bi", "1a", 0.4752, 0, 0.5101], ["Bi", "1b", 0.4964, 0.5, 0.6098], ["Bi", "1b", 0.9783, 0.5, 0.1077], ["Cr", "2c", 0.4846, 0.2467, 0.063], ["Cr", "2c", 0.9847, 0.2476, 0.5616], ["O", "1a", 0.5868, 0, 0.0862], ["O", "1a", 0.8948, 0, 0.5967], ["O", "1b", 0.076, 0.5, 0.538], ["O", "1b", 0.3952, 0.5, 0.0406], ["O", "2c", 0.1788, 0.1987, 0.2603], ["O", "2c", 0.2771, 0.1983, 0.7732], ["O", "2c", 0.6796, 0.292, 0.3636], ["O", "2c", 0.7885, 0.2893, 0.8621]], "relaxed_in": "r²SCAN+U (U = 1 eV on Cr)", "starting_structure": "a guess, made by putting other elements into another crystal's structure, and relaxing or resizing it with learned potentials"}, "values": {"band_gap_eV": 3.74, "gap_type": "indirect", "valence_top_at": "zone-boundary point k = (0, 0, 0.5)", "conduction_bottom_at": "Γ", "least_direct_gap_eV": 3.92, "least_direct_gap_at": "zone-boundary point k = (0.5, 0.5, 0)", "band_gap_with_spin_orbit_eV": 3.42, "sizes_of_the_largest_moments_within_atomic_spheres_μB": {"Cr": 2.43}}, "ground_state": {"method": "r²SCAN+U", "program": "dft", "energy_above_hull_meV_per_atom": 19, "band_gap_eV": 2.61, "band_gap_with_spin_orbit_eV": 2.29, "magnetic_order": "antiferromagnetic"}, "notes_on_the_results": {"notes": ["The gap with spin–orbit coupling is HSE06's, less the 0.32 eV that the coupling takes from the gap in r²SCAN+U on this structure."]}, "run_times": {"this_property": ["HSE06 single point with band energies (20 atoms, 32 k-points, bands at 5 k-points, spin-polarised): 1.8 min on 16 vCPUs (AMD EPYC)."]}}